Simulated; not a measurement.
{"formula": "C16H14N2O4Zn", "space_group": "P-1", "property": "orbital make-up of the electronic states", "method": {"name": "r²SCAN+rVV10, with Löwdin's projections of the states", "program": "our DFT code", "known_error": "In our tests on 61 crystals, our DFT code and VASP agreed within 0.05 eV on a centre and 1 point on a share nine times in ten, but another choice of orbitals often changes a share by 10 to 60% of itself, and typically moves a centre by 0.1 eV, or by 0.3 for an early metal's d and 0.7 for a metal's p."}, "notes": ["Our DFT code projects the states on free atoms' orbitals, made orthogonal by Löwdin's method, and our own script averages over energy, so counts and shares are approximate.", "A shell's centre is the mean energy of the middle 80% of its filled states, over all its element's atoms, and its marks are the means around their 10% and 90% points. Its count includes its share of the bonds, so a formally empty shell has one too.", "What a shell has below the lowest energy that is counted, as in the 2s bands of N, O and F, is left out, so its count can be short.", "In our tests against measurement (in arXiv:1505.05245 and arXiv:2007.11150), r²SCAN put the d states of Zn and Cd 1.6 to 3.2 eV too high.", "Energies are from the valence-band top, and states are counted down to −12 eV, or −17 for Zn 3d. A shell may have gaps between its marks, so its centre is a mean and needn't be a level. Weight in a distant band can pull a mark far out, and the centre too.", "The shares of the highest filled and the lowest empty state are means over any states that are degenerate with them. Those within 0.3 eV can differ, since a flatter band nearby can outweigh that state.", "The rest of the states lies in shells that aren't named, such as most elements' outer s, or in no orbital, as between the atoms. Most metals' empty p shells aren't projected on, so their neighbours' counts and shares take in part of that weight.", "The remaining notes are on the crystal's structure and ground state.", "The gap in r²SCAN+rVV10 is typically 20 to 30% too narrow, by our tests."], "values": {"filled_shells": {"N 2p": {"electrons_per_atom": 3.7, "centre_eV": -4.51, "lower_mark_eV": -9.8, "upper_mark_eV": -1.2}, "H 1s": {"electrons_per_atom": 0.7, "centre_eV": -5.62, "lower_mark_eV": -10.0, "upper_mark_eV": -2.8}, "Zn 3d": {"electrons_per_atom": 10.0, "centre_eV": -4.11, "lower_mark_eV": -5.4, "upper_mark_eV": -2.5}, "C 2p": {"electrons_per_atom": 2.7, "centre_eV": -4.92, "lower_mark_eV": -9.6, "upper_mark_eV": -1.3}, "O 2p": {"electrons_per_atom": 4.8, "centre_eV": -2.85, "lower_mark_eV": -6.5, "upper_mark_eV": -0.3}}, "shares_within_0.3_eV_of_the_valence_band_top_percent": {"O 2p": 74, "Zn 3d": 10, "N 2p": 7, "C 2p": 5, "H 1s": 1, "the rest": 4}, "shares_within_0.3_eV_of_the_conduction_band_bottom_percent": {"C 2p": 70, "O 2p": 25, "the rest": 4}, "shares_of_the_highest_filled_state_percent": {"O 2p": 76, "Zn 3d": 12, "N 2p": 5, "C 2p": 4, "H 1s": 1, "the rest": 3}, "shares_of_the_lowest_empty_state_percent": {"C 2p": 70, "O 2p": 25, "the rest": 4}}, "structure": {"cell": {"a": 8.08, "b": 8.883, "c": 11.086, "alpha": 92.65, "beta": 106.83, "gamma": 95.98}, "sites": [["N", "2i", 0.1259, 0.2564, 0.1545], ["N", "2i", 0.1444, 0.5524, 0.316], ["H", "2i", 0.0676, 0.7908, 0.0138], ["H", "2i", 0.1254, 0.1115, 0.6043], ["H", "2i", 0.125, 0.0993, 0.8725], ["H", "2i", 0.1544, 0.518, 0.5012], ["H", "2i", 0.157, 0.6011, 0.1382], ["H", "2i", 0.333, 0.2949, 0.3169], ["H", "2i", 0.369, 0.7396, 0.5929], ["H", "2i", 0.3539, 0.1019, 0.4733], ["H", "2i", 0.3745, 0.8296, 0.2157], ["H", "2i", 0.415, 0.062, 0.8734], ["H", "2i", 0.4074, 0.8416, 0.0018], ["H", "2i", 0.4289, 0.0135, 0.6139], ["H", "2i", 0.4568, 0.5572, 0.1189], ["H", "2i", 0.4577, 0.814, 0.782], ["Zn", "2i", 0.0286, 0.6399, 0.7549], ["C", "2i", 0.0493, 0.0048, 0.5601], ["C", "2i", 0.0625, 0.8726, 0.6374], ["C", "2i", 0.0687, 0.2022, 0.0333], ["C", "2i", 0.1757, 0.1418, 0.9711], ["C", "2i", 0.2041, 0.591, 0.4407], ["C", "2i", 0.2056, 0.638, 0.2383], ["C", "2i", 0.2926, 0.2485, 0.2191], ["C", "2i", 0.3022, 0.543, 0.8667], ["C", "2i", 0.3268, 0.7155, 0.4913], ["C", "2i", 0.3279, 0.7645, 0.2823], ["C", "2i", 0.3497, 0.1358, 0.037], ["C", "2i", 0.393, 0.8053, 0.4119], ["C", "2i", 0.407, 0.188, 0.1647], ["C", "2i", 0.4692, 0.4919, 0.9371], ["C", "2i", 0.4694, 0.0618, 0.5364], ["C", "2i", 0.4745, 0.0766, 0.9756], ["O", "2i", 0.0429, 0.2478, 0.405], ["O", "2i", 0.1766, 0.8834, 0.7433], ["O", "2i", 0.2032, 0.5922, 0.9264], ["O", "2i", 0.2621, 0.54, 0.7477]], "relaxed_in": "r²SCAN+rVV10", "starting_structure": "a measured one from the Crystallography Open Database"}, "ground_state": {"method": "r²SCAN+rVV10", "program": "our DFT code", "energy_above_hull_meV_per_atom": 189, "magnetic_order": "none"}, "run_times": {"this_property": ["Our DFT code, r²SCAN+rVV10 single point with density of states (74 atoms, 36 k-points, 336-point k-mesh for the density of states): 4.6 min on 16 vCPUs (AMD EPYC)."]}}